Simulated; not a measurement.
{"title": "HF replacing OH on (*O)₃Si(OH), with MeOH as the proton's relay, on amorphous SiO₂ with 4.1 OH per nm², at site 1", "sort": "exchange of an end group", "process": "chemical etching, by neutral molecules or atoms in a vacuum, with no ions, light or solvent", "equation": "(*O)₃Si(OH) + HF(g) + MeOH(g) → (*O)₃SiF + CH₃OH(g) + H₂O(g)", "notation": "A star marks an atom that is bound to the rest of the solid, a dot a dangling bond, and (g) one molecule or atom in the gas.", "surface": "amorphous SiO₂ with 4.1 OH per nm². The values are those of this slab's site 1 alone, and a glass's other sites can differ widely, even with the same formula.", "molecules": ["HF, hydrogen fluoride", "MeOH, methanol"], "series": [{"series": "A molecule breaks one of a surface atom's bonds (the etchant: HF; the surface: amorphous SiO₂ with 4.1 OH per nm²; the site: 1; the bond: to OH; the atom's end groups: (OH); the atom's bonds to the solid: 3)", "what_changes": "the proton's relay", "here": "MeOH"}, {"series": "A molecule breaks one of a surface atom's bonds (the etchant: HF; the proton's relay: MeOH; the atom's end groups: (OH); the atom's bonds to the solid: 3; the kind of bond: an end group's)", "what_changes": "the surface and its site", "here": "amorphous SiO₂ with 4.1 OH per nm²; site 1; (*O)₃Si(OH); bond to OH"}], "method": {"slab": "The slab was cut from a glass that the learned potential PET-MAD-S 1.6 quenched from the melt, and that r²SCAN+rVV10 relaxed to zero stress. Its lower part is held, and the cut bonds there are capped with H or OH. That potential chose which silanols to condense, and annealed the top, and r²SCAN+rVV10 then chose among several forms. For this record DFT relaxed all but the 34 held atoms of the slab's 101 (Si₂₉H₁₂O₆₀), in a periodic cell of 12.05 by 12.04 Å at 91° (1.45 nm²) that is 27.5 Å high.", "dft": "Plane-wave PAW DFT, with a cutoff of 570 eV (around which the plane waves fade out), the Γ point alone, Gaussian smearing of 0.01 eV and a dipole correction. Each gas is one molecule in a box, at the same cutoff. Structures were converged on r²SCAN+rVV10's own forces, to 0.03 eV/Å unless a doubt says otherwise, by our optimiser, in which a learned potential only chooses the next point. Each energy is then a single point with a search for lower electronic states, magnetic ones included. The values in HSE06-D3(BJ), rev-vdW-DF2, RPBE and ωB97M-V are such single points on r²SCAN+rVV10's structures, and not those methods' own minima or saddles. RPBE has no dispersion term, so can put a state that dispersion binds, as it does a large adsorbed molecule, far too high.", "search": "Paths were searched with the potential PET-MAD (PET-MAD-S 1.6, learned from r²SCAN without spin), with D3(BJ) added. From 1 choice of reacting atoms it relaxed 179 poses with the bonds half made, tried to climb from 26 of them to saddles, and drove the bonds from 16 other starts, and found 32 paths, repeats included. 9 of the lowest paths were then tried in DFT. The record gives one that runs downhill from the gas if there is one, and otherwise the lowest, preferring those without side reactions. Each saddle has a negative curvature in DFT, and was followed down on both sides. A lower path, or another reaction altogether, may exist. Any barrier between the gas and the path's start wasn't searched for in DFT. Beside those counts, a second search from 40 new starts, with another learned potential, offered DFT two further paths. The path that is given came from it. The lowest product was also sought by a second search, from new starts. Adsorbed forms were then sought again, by 236 relaxations on PET-MAD, this time also keeping those in which a proton passes to a base. DFT relaxed none of the new forms.", "clusters": "A value “on a cluster” is the slab's in ωB97M-V, plus the named method's less ωB97M-V's on CH9FO5Si, which is cut from each structure around the reacting atoms, with H on its 3 cut bonds. A gas is its own cluster. Those runs are the DFT code's, all-electron and scalar-relativistic, with the functionals in x2c-TZVPPall with added diffuse functions, and with no counterpoise correction. CCSD(T) is on restricted Hartree–Fock orbitals, with a frozen core and frozen natural orbitals, in x2c-TZVPPall, and MP2 adds the step to x2c-QZVPPall with diffuse functions, without extrapolating. Whatever the cluster leaves out, such as most of a molecule's binding by dispersion, stays the hybrid's. As a test of the cut, the change from r²SCAN+rVV10 to ωB97M-V in the barrier differs by 0.01 eV between cluster and slab, or 1% of that value. The lowest product has a cluster of its own, around its reacting atoms and any other changed bonds, which is cut from the surface before the step too. No test of that cut is given.", "zero_point_terms": "They are harmonic, from the vibrations of 14 atoms at and around the reacting bonds, with all the others held.", "warnings": "The optimiser's points go through the program's interface for dynamics, which can warn of a trajectory's energy whenever the search jumps to an unrelated structure. A real change of electronic state at a given structure shows against its single point, and is then listed as a doubt."}, "known_errors": ["Where 17 saddles from the same search were set against experiments, mostly for small molecules on silicon and metals, r²SCAN+rVV10's energy from the gas was off by 0.38 eV on average (70% of their mean size), and too low in 16. Against seven measured activation energies of eliminations from silanes, halodisilanes and germanes in the gas, r²SCAN+rVV10 with zero-point terms was off by 0.18 eV on average (8%), and missed our mark on the changes between like reactions (0.28 eV off, or about 100% of their mean size). On those molecules ωB97M-V (7%) and CCSD(T) (5%) met our marks. The highest step of one atom's removal didn't predict the measured activation energies of eight whole etches of Si and SiO₂, and missed our mark. Three of those, all by halogens or their atoms, had a stage for which no path to a stable product was found, and the other five were off by 0.8 eV on average (about 80%).", "In a random 44 steps with a whole barrier, a harder search from another seed moved that by a mean 0.04 eV (3%), and lowered no highest saddle by over 0.05 eV, but in two it found only a barrier 0.3 or 0.5 eV (5 or 48%) higher. Of eight with a partial or stray path, it lowered one by 1.05 eV (75% of those barriers' mean). Of 11 with no barrier, it gave a saddle in one. ", "Energies are electronic ones, extrapolated to no smearing, with no zero-point, thermal or entropy terms and no spin–orbit coupling. They hold for this slab and coverage, and the slab's size wasn't varied for this case.", "A lower adsorbed form may still lie nearby. "], "doubts": ["This is one patch of 1.5 nm² of one glass, whose sites differ from each other and from other patches'. It has strained small rings, and hollows about 5 Å deep."], "reacting_bonds": {"mechanism_searched": "The reacting Si atom gains F, and the O atom from which it parts gains H. The proton goes by way of MeOH, which takes it and gives up one of its own.", "site_and_mechanism": "by a relay", "bonds_to_form": ["Si74–F102", "O105–H103", "O98–H109"], "bonds_to_break": ["F102–H103", "O105–H109", "Si74–O98"]}, "outcome": "Three saddles were found on the path. The step's largest rise is from the path's start to the products apart.", "values": [{"quantity": "barrier", "definition": "The energy of saddle 2 less that of the path's start. It's the path's largest rise from a minimum to a later saddle.", "eV": {"r²SCAN+rVV10": 0.88, "CCSD(T) on a cluster": 1.04, "HSE06-D3(BJ)": 1.1, "rev-vdW-DF2": 0.96, "RPBE": 1.35, "ωB97M-V": 0.91}, "agreement": "The slab's 4 methods with dispersion span 0.22 eV, or 25% of r²SCAN+rVV10's value.", "zero_point_term_to_add_eV": {"r²SCAN+rVV10": 0.01}}, {"quantity": "saddle's energy from the gas", "definition": "The energy of saddle 2 less that of the reactants apart. It's negative where the saddle lies below the gas's level.", "eV": {"r²SCAN+rVV10": -0.66, "CCSD(T) on a cluster": -0.25, "HSE06-D3(BJ)": -0.32, "rev-vdW-DF2": -0.5, "RPBE": 0.54, "ωB97M-V": -0.42}, "agreement": "The slab's 4 methods with dispersion agree on the sign, and span 0.34 eV, or 52% of r²SCAN+rVV10's value. RPBE, without dispersion, has the opposite sign to r²SCAN+rVV10.", "zero_point_term_to_add_eV": {"r²SCAN+rVV10": 0.15}}, {"quantity": "reverse barrier", "definition": "The energy of saddle 2 less that of the path's end. It's the largest such rise on the way back from the path's end.", "eV": {"r²SCAN+rVV10": 0.35, "CCSD(T) on a cluster": 0.67, "HSE06-D3(BJ)": 0.56, "rev-vdW-DF2": 0.34, "RPBE": 0.8, "ωB97M-V": 0.5}, "agreement": "The slab's 4 methods with dispersion span 0.22 eV, or 63% of r²SCAN+rVV10's value.", "zero_point_term_to_add_eV": {"r²SCAN+rVV10": -0.01}}, {"quantity": "largest rise", "definition": "Each method's own largest rise from one state to a later one, between the reactants and the products, among the states that it calculated. In r²SCAN+rVV10 it's from the path's start to the products apart. In r²SCAN+rVV10 its surface after the step lies 0.20 eV above the lowest product found, so a better way to the gas may need up to that much less.", "eV": {"r²SCAN+rVV10": 1.44, "CCSD(T) on a cluster": 1.17, "HSE06-D3(BJ)": 1.38, "rev-vdW-DF2": 1.41, "RPBE": 1.35, "ωB97M-V": 1.22}, "agreement": "The slab's 4 methods with dispersion span 0.22 eV, or 15% of r²SCAN+rVV10's value.", "zero_point_term_to_add_eV": {"r²SCAN+rVV10": -0.14}}, {"quantity": "adsorption energy", "definition": "The energy of the path's start less that of the reactants apart. It's negative where the gas binds, before it reacts. Only places near the reacting sites were searched.", "eV": {"r²SCAN+rVV10": -1.54, "CCSD(T) on a cluster": -1.29, "HSE06-D3(BJ)": -1.42, "rev-vdW-DF2": -1.47, "RPBE": -0.81, "ωB97M-V": -1.33}, "agreement": "The slab's 4 methods with dispersion agree on the sign, and span 0.21 eV, or 14% of r²SCAN+rVV10's value. RPBE, without dispersion, has the same sign as r²SCAN+rVV10.", "zero_point_term_to_add_eV": {"r²SCAN+rVV10": 0.14}}, {"quantity": "reaction energy", "definition": "The energy of the products apart less that of the reactants apart. It's negative where the step releases energy. The surface after was relaxed from this path's end, and may not be in its lowest form.", "eV": {"r²SCAN+rVV10": -0.1, "CCSD(T) on a cluster": -0.12, "HSE06-D3(BJ)": -0.04, "rev-vdW-DF2": -0.06, "RPBE": -0.19, "ωB97M-V": -0.11}, "agreement": "The slab's 4 methods with dispersion agree on the sign, and span 0.07 eV. RPBE, without dispersion, has the same sign as r²SCAN+rVV10.", "zero_point_term_to_add_eV": {"r²SCAN+rVV10": 0.0}}, {"quantity": "reaction energy to the lowest product found", "definition": "The same equation's energy, to the lowest product of a separate search over sites and conformers, which a learned potential proposed and DFT relaxed. No path to that product was calculated. This case's series take this value. Its route or site: by a relay. In it Si74 is bonded to F102, O77, O78 and O63; F102 is bonded to Si74.", "eV": {"r²SCAN+rVV10": -0.3, "CCSD(T) on a cluster": -0.31, "HSE06-D3(BJ)": -0.24, "rev-vdW-DF2": -0.25, "RPBE": -0.33, "ωB97M-V": -0.29}, "agreement": "The slab's 4 methods with dispersion agree on the sign, and span 0.06 eV, or 20% of r²SCAN+rVV10's value. RPBE, without dispersion, has the same sign as r²SCAN+rVV10."}, {"quantity": "reaction energy before anything leaves", "definition": "The energy of the path's end less that of the reactants apart.", "eV": {"r²SCAN+rVV10": -1.0, "CCSD(T) on a cluster": -0.91, "HSE06-D3(BJ)": -0.87, "rev-vdW-DF2": -0.85, "RPBE": -0.25, "ωB97M-V": -0.92}, "agreement": "The slab's 4 methods with dispersion agree on the sign, and span 0.15 eV, or 15% of r²SCAN+rVV10's value. RPBE, without dispersion, has the same sign as r²SCAN+rVV10.", "zero_point_term_to_add_eV": {"r²SCAN+rVV10": 0.16}}, {"quantity": "desorption energy of what leaves", "definition": "The energy of the products apart less that of the path's end. It includes the surface's relaxation afterwards, and no barrier to it was searched for. In r²SCAN+rVV10 its surface after the step lies 0.20 eV above the lowest product found, so a better way to the gas may need up to that much less.", "eV": {"r²SCAN+rVV10": 0.9, "CCSD(T) on a cluster": 0.79, "HSE06-D3(BJ)": 0.83, "rev-vdW-DF2": 0.78, "RPBE": 0.07, "ωB97M-V": 0.81}, "agreement": "The slab's 4 methods with dispersion agree on the sign, and span 0.12 eV, or 13% of r²SCAN+rVV10's value. RPBE, without dispersion, has the same sign as r²SCAN+rVV10.", "zero_point_term_to_add_eV": {"r²SCAN+rVV10": -0.16}}], "rate_constants": {"about": "log₁₀ of rates in s⁻¹ over one saddle at one site, by harmonic transition-state theory. Each takes its method's energies, and r²SCAN+rVV10's quantum vibrations of the atoms that the zero-point terms cover, with those under 50 cm⁻¹ raised to that. The spread is that of the methods with dispersion. It isn't the whole error, since tunnelling, other paths, anharmonic motion and the other atoms' entropy are left out. None is given where a barrier is too low for the theory, or from a molecule that the method binds by under 3kT. They haven't been checked against measurements, and aren't rates of growth or etching.", "tables": [{"of": "From the path's start over saddle 2. The molecule can desorb instead, so this doesn't rank gases by how readily they react. The products lie above this saddle, so the whole step can be far slower.", "rates": [{"celsius": 25, "log10_per_second": {"r²SCAN+rVV10": -3.1, "CCSD(T) on a cluster": -5.8, "HSE06-D3(BJ)": -6.8, "rev-vdW-DF2": -4.4, "RPBE": -11.0, "ωB97M-V": -3.6}, "spread_in_decades": 3.7}, {"celsius": 250, "log10_per_second": {"r²SCAN+rVV10": 3.3, "CCSD(T) on a cluster": 1.8, "HSE06-D3(BJ)": 1.2, "rev-vdW-DF2": 2.6, "RPBE": -1.2, "ωB97M-V": 3.1}, "spread_in_decades": 2.1}, {"celsius": 600, "log10_per_second": {"r²SCAN+rVV10": 6.7, "CCSD(T) on a cluster": 5.8, "HSE06-D3(BJ)": 5.5, "rev-vdW-DF2": 6.3, "RPBE": 4.0, "ωB97M-V": 6.6}, "spread_in_decades": 1.2}]}, {"of": "Backwards from the path's end over saddle 2. The molecule can desorb instead, so this doesn't rank gases by how readily they react.", "rates": [{"celsius": 25, "log10_per_second": {"r²SCAN+rVV10": 5.4, "CCSD(T) on a cluster": 0.0, "HSE06-D3(BJ)": 1.8, "rev-vdW-DF2": 5.5, "RPBE": null, "ωB97M-V": 2.7}, "spread_in_decades": 5.5}, {"celsius": 250, "log10_per_second": {"r²SCAN+rVV10": 7.3, "CCSD(T) on a cluster": 4.2, "HSE06-D3(BJ)": 5.3, "rev-vdW-DF2": 7.4, "RPBE": null, "ωB97M-V": 5.8}, "spread_in_decades": 3.2}, {"celsius": 600, "log10_per_second": {"r²SCAN+rVV10": 8.2, "CCSD(T) on a cluster": 6.4, "HSE06-D3(BJ)": 7.0, "rev-vdW-DF2": 8.2, "RPBE": null, "ωB97M-V": 7.3}, "spread_in_decades": 1.8}]}]}, "notes": ["Where two minima follow each other on the path, the saddle between them wasn't located. They can differ in conformation or in bonding."], "states": {"about": "All of these are r²SCAN+rVV10's, unless a key names another method. An atom's number is its place in the cell, and a bonded neighbour is any atom within about 1.3 times the sum of the covalent radii, which at a saddle can be a mere contact. Energies count from the surface before the step, with any arriving gas far away. An imaginary wavenumber is from DFT's curvature along a direction that the optimiser's model gave, so its size is a lower limit. Stiff vibrations are the harmonic ones above 1300 cm⁻¹, of the atoms around the reacting bonds alone. A slab's gap and edges are those of the whole thin slab at its k-points, surface states and underside included, so they aren't the material's own. Where a molecule has no bound empty level, its LUMO is a state of its box. The dipole is the whole cell's, and is positive where its positive end is on top.", "in_order": [{"state": "the surface before the step", "is": "a minimum", "lengths_Å": {"Si74–O98": 1.59}, "stiff_vibrations_per_cm": [3479], "bonded_neighbours_Å": {"Si74": "O98 1.59, O77 1.61, O78 1.64, O63 1.65", "O98": "H99 0.98, Si74 1.59"}, "bader_charges_e": {"Si74": 3.35, "O98": -1.49}, "gap_eV": {"r²SCAN+rVV10": 6.22, "HSE06-D3(BJ)": 7.34}, "band_edges_from_the_vacuum_eV": {"r²SCAN+rVV10": {"highest_filled": -8.15, "lowest_empty": -1.93}, "HSE06-D3(BJ)": {"highest_filled": -9.09, "lowest_empty": -1.75}}, "dipole_e_Å": -0.49}, {"state": "the first arriving gas", "is": "a molecule of HF", "lengths_Å": {"F102–H103": 0.92}, "stiff_vibrations_per_cm": [4095], "bonded_neighbours_Å": {"F102": "H103 0.92", "H103": "F102 0.92"}, "bader_charges_e": {"F102": -0.72, "H103": 0.72}, "homo_lumo_gap_eV": {"r²SCAN+rVV10": 9.73, "HSE06-D3(BJ)": 10.74}}, {"state": "the second arriving gas", "is": "a molecule of CH₄O", "lengths_Å": {"O105–H109": 0.96}, "stiff_vibrations_per_cm": [1376, 1476, 1495, 1508, 2987, 3036, 3113, 3831], "bonded_neighbours_Å": {"O105": "H109 0.96, C104 1.42", "H109": "O105 0.96"}, "bader_charges_e": {"O105": -1.11, "H109": 0.56}, "homo_lumo_gap_eV": {"r²SCAN+rVV10": 6.43, "HSE06-D3(BJ)": 7.07}}, {"state": "the path's start", "is": "a minimum", "energy_eV": -1.54, "lengths_Å": {"Si74–F102": 4.76, "O105–H103": 1.31, "O98–H109": 1.69, "F102–H103": 1.05, "O105–H109": 0.99, "Si74–O98": 1.62}, "bonded_neighbours_Å": {"Si74": "O77 1.61, O98 1.62, O78 1.63, O63 1.64", "O98": "H99 0.99, Si74 1.62", "F102": "H103 1.05", "H103": "F102 1.05", "O105": "H109 0.99, C104 1.44", "H109": "O105 0.99"}, "bader_charges_e": {"Si74": 3.35, "O98": -1.49, "F102": -0.78, "H103": 0.71, "O105": -1.18, "H109": 0.65, "sum over the atoms from the gas": 0.0}, "gap_eV": {"r²SCAN+rVV10": 6.34, "HSE06-D3(BJ)": 7.49}, "dipole_e_Å": -0.33}, {"state": "saddle 1", "is": "a saddle", "energy_eV": -1.4, "lengths_Å": {"Si74–F102": 3.77, "O105–H103": 1.23, "O98–H109": 1.64, "F102–H103": 1.11, "O105–H109": 1.0, "Si74–O98": 1.62}, "angles_deg": {"H103–F102–Si74": 72, "O98–Si74–F102": 59, "F102–H103–O105": 173, "H109–O105–H103": 99, "O105–H109–O98": 159, "Si74–O98–H109": 120}, "imaginary_wavenumber_per_cm": 61, "bonded_neighbours_Å": {"Si74": "O77 1.61, O98 1.62, O78 1.63, O63 1.64", "O98": "H99 0.99, Si74 1.62", "F102": "H103 1.11", "H103": "F102 1.11, O105 1.23", "O105": "H109 1.00, H103 1.23, C104 1.44", "H109": "O105 1.00"}, "bader_charges_e": {"Si74": 3.35, "O98": -1.48, "F102": -0.79, "H103": 0.69, "O105": -1.17, "H109": 0.65}, "gap_eV": {"r²SCAN+rVV10": 6.42, "HSE06-D3(BJ)": 7.57}, "dipole_e_Å": -0.26}, {"state": "intermediate 1", "is": "a minimum", "energy_eV": -1.41, "lengths_Å": {"Si74–F102": 3.66, "O105–H103": 1.19, "O98–H109": 1.62, "F102–H103": 1.15, "O105–H109": 1.0, "Si74–O98": 1.62}}, {"state": "saddle 2", "is": "a saddle", "energy_eV": -0.66, "lengths_Å": {"Si74–F102": 2.23, "O105–H103": 1.0, "O98–H109": 1.33, "F102–H103": 2.47, "O105–H109": 1.12, "Si74–O98": 1.68}, "angles_deg": {"H103–F102–Si74": 86, "O98–Si74–F102": 78, "F102–H103–O105": 103, "H109–O105–H103": 108, "O105–H109–O98": 172, "Si74–O98–H109": 104}, "imaginary_wavenumber_per_cm": 170, "bonded_neighbours_Å": {"Si74": "O63 1.64, O77 1.64, O78 1.66, O98 1.68, F102 2.23", "O98": "H99 0.99, Si74 1.68", "F102": "Si74 2.23", "H103": "O105 1.00", "O105": "H103 1.00, H109 1.12, C104 1.46", "H109": "O105 1.12"}, "bader_charges_e": {"Si74": 3.34, "O98": -1.43, "F102": -0.83, "H103": 0.67, "O105": -1.16, "H109": 0.66}, "gap_eV": {"r²SCAN+rVV10": 6.11, "HSE06-D3(BJ)": 7.21}, "dipole_e_Å": 0.09}, {"state": "intermediate 2", "is": "a minimum", "energy_eV": -0.87, "lengths_Å": {"Si74–F102": 1.75, "O105–H103": 0.97, "O98–H109": 1.05, "F102–H103": 2.76, "O105–H109": 1.47, "Si74–O98": 1.8}}, {"state": "intermediate 3", "is": "a minimum", "energy_eV": -1.03, "lengths_Å": {"Si74–F102": 1.61, "O105–H103": 0.97, "O98–H109": 0.96, "F102–H103": 3.34, "O105–H109": 5.34, "Si74–O98": 2.07}}, {"state": "saddle 3", "is": "a saddle", "energy_eV": -0.99, "lengths_Å": {"Si74–F102": 1.59, "O105–H103": 0.97, "O98–H109": 0.96, "F102–H103": 3.55, "O105–H109": 5.83, "Si74–O98": 2.53}, "angles_deg": {"H103–F102–Si74": 84, "O98–Si74–F102": 74, "F102–H103–O105": 112, "H109–O105–H103": 79, "O105–H109–O98": 92, "Si74–O98–H109": 110}, "imaginary_wavenumber_per_cm": 37, "bonded_neighbours_Å": {"Si74": "F102 1.59, O77 1.61, O63 1.63, O78 1.65", "O98": "H109 0.96, H99 0.97", "F102": "Si74 1.59", "H103": "O105 0.97", "O105": "H103 0.97, C104 1.43", "H109": "O98 0.96"}, "bader_charges_e": {"Si74": 3.36, "O98": -1.17, "F102": -0.87, "H103": 0.6, "O105": -1.16, "H109": 0.57}, "gap_eV": {"r²SCAN+rVV10": 5.7, "HSE06-D3(BJ)": 6.76}, "dipole_e_Å": -0.15}, {"state": "the path's end", "is": "a minimum", "energy_eV": -1.0, "lengths_Å": {"Si74–F102": 1.58, "O105–H103": 0.97, "O98–H109": 0.96, "F102–H103": 3.7, "O105–H109": 6.1, "Si74–O98": 2.95}, "bonded_neighbours_Å": {"Si74": "F102 1.58, O77 1.60, O63 1.62, O78 1.63", "O98": "H109 0.96, H99 0.97", "F102": "Si74 1.58", "H103": "O105 0.97", "O105": "H103 0.97, C104 1.43", "H109": "O98 0.96"}, "bader_charges_e": {"Si74": 3.37, "O98": -1.16, "F102": -0.87, "H103": 0.6, "O105": -1.15, "H109": 0.56}, "gap_eV": {"r²SCAN+rVV10": 5.57, "HSE06-D3(BJ)": 6.76}, "dipole_e_Å": -0.23}, {"state": "the surface after the step", "is": "a minimum", "lengths_Å": {"Si74–F102": 1.56}, "bonded_neighbours_Å": {"Si74": "F102 1.56, O77 1.61, O78 1.62, O63 1.63", "F102": "Si74 1.56"}, "bader_charges_e": {"Si74": 3.37, "F102": -0.86}, "gap_eV": {"r²SCAN+rVV10": 6.2, "HSE06-D3(BJ)": 7.33}, "band_edges_from_the_vacuum_eV": {"r²SCAN+rVV10": {"highest_filled": -8.04, "lowest_empty": -1.84}, "HSE06-D3(BJ)": {"highest_filled": -8.99, "lowest_empty": -1.66}}, "dipole_e_Å": -0.42}, {"state": "the first leaving gas", "is": "a molecule of CH₄O", "lengths_Å": {"O105–H103": 0.96}, "stiff_vibrations_per_cm": [1377, 1476, 1494, 1507, 2986, 3036, 3114, 3831], "bonded_neighbours_Å": {"H103": "O105 0.96", "O105": "H103 0.96, C104 1.42"}, "bader_charges_e": {"H103": 0.56, "O105": -1.11}, "homo_lumo_gap_eV": {"r²SCAN+rVV10": 6.41, "HSE06-D3(BJ)": 7.06}}, {"state": "the second leaving gas", "is": "a molecule of H₂O", "lengths_Å": {"O98–H109": 0.96}, "stiff_vibrations_per_cm": [1642, 3810, 3913], "bonded_neighbours_Å": {"O98": "H109 0.96, H99 0.96", "H109": "O98 0.96"}, "bader_charges_e": {"O98": -1.14, "H109": 0.57}, "homo_lumo_gap_eV": {"r²SCAN+rVV10": 7.22, "HSE06-D3(BJ)": 7.97}}]}, "structures": {"about": "Positions in Å of the reacting groups and the atoms that hold them, with the vacuum along +z. The minima and saddles are r²SCAN+rVV10's. The slab is periodic in its plane, so two bonded atoms may be printed a cell apart.", "the path's start": "O63 7.19 2.76 13.53; Si74 7.47 1.84 14.85; O77 6.29 0.75 14.98; O78 8.82 0.92 14.85; O98 7.50 2.80 16.15; H99 7.62 3.77 15.95; F102 11.60 3.06 16.89; H103 10.67 2.89 17.35; C104 9.51 1.32 18.56; O105 9.51 2.61 17.91; H106 10.40 1.29 19.19; H107 8.62 1.23 19.17; H108 9.56 0.52 17.83; H109 8.75 2.64 17.28", "saddle 1": "O63 7.13 2.78 13.51; Si74 7.37 1.83 14.83; O77 6.24 0.70 14.92; O78 8.76 0.99 14.87; O98 7.19 2.76 16.14; H99 7.42 3.71 15.97; F102 10.39 3.18 16.66; H103 9.68 2.77 17.41; C104 9.00 0.92 18.46; O105 8.80 2.31 18.13; H106 9.96 0.84 18.96; H107 8.20 0.59 19.12; H108 9.01 0.31 17.55; H109 8.02 2.40 17.51", "saddle 2": "O63 7.14 2.79 13.53; Si74 7.52 1.87 14.83; O77 6.28 0.80 14.90; O78 8.73 0.75 14.82; O98 7.28 2.64 16.31; H99 7.31 3.63 16.22; F102 9.34 3.15 15.01; H103 9.96 1.73 16.92; C104 8.85 0.66 18.21; O105 9.23 1.92 17.58; H106 9.72 0.25 18.70; H107 8.08 0.90 18.93; H108 8.47 -0.03 17.45; H109 8.36 2.32 17.02", "saddle 3": "O63 7.18 2.78 13.51; Si74 7.38 1.84 14.83; O77 6.19 0.78 15.04; O78 8.66 0.83 14.63; O98 5.50 3.42 15.43; H99 6.06 4.22 15.53; F102 7.86 2.61 16.13; H103 9.56 -0.43 16.83; C104 9.73 -2.36 17.13; O105 8.95 -1.18 16.92; H106 10.25 -2.32 18.09; H107 9.04 -3.20 17.13; H108 10.45 -2.51 16.32; H109 5.19 3.24 16.32", "the path's end": "O63 7.17 2.79 13.53; Si74 7.40 1.82 14.81; O77 6.20 0.77 14.99; O78 8.72 0.87 14.71; O98 5.20 3.66 15.48; H99 5.88 4.35 15.52; F102 7.66 2.65 16.13; H103 9.57 -0.44 16.85; C104 9.75 -2.38 17.10; O105 8.97 -1.19 16.90; H106 10.28 -2.34 18.05; H107 9.05 -3.21 17.11; H108 10.45 -2.52 16.28; H109 5.04 3.45 16.40"}, "run_times": ["search for the step's paths with the learned potential PET-MAD and D3(BJ) (109 atoms): 8,457 s on 16 vCPUs (AMD EPYC).", "starts for a second search with the learned potential PET-MAD and D3(BJ) (109 atoms): 617 s on 8 vCPUs (AMD EPYC).", "searches for saddles and their ends with a learned potential, and not DFT (109 atoms): 71 s on one shared H100.", "single points on a second search's paths with the learned potential PET-MAD and D3(BJ) (109 atoms): 251 s on 4 vCPUs (AMD EPYC).", "r²SCAN+rVV10 relaxation, with the learned potential PET-MAD choosing the steps, 13 runs (100 to 109 atoms): 34 to 310 s each on 16 vCPUs (AMD EPYC, Intel Xeon).", "r²SCAN+rVV10 single point, with a search for lower electronic states, 21 runs (100 to 109 atoms): 44 to 126 s each on 16 vCPUs (AMD EPYC, Intel Xeon).", "r²SCAN+rVV10 relaxation of a molecule in the DFT code, with the learned potential PET-MAD choosing the steps, 5 runs (2 to 6 atoms): 11 to 37 s each on 8 vCPUs (AMD EPYC, Intel Xeon).", "r²SCAN+rVV10 single point of a molecule in the DFT code, with a search for lower electronic states, 5 runs (2 to 6 atoms): 15 to 33 s each on 8 vCPUs (AMD EPYC).", "r²SCAN+rVV10 search for saddles and their ends in the DFT code, with the learned potential PET-MAD choosing the steps (109 atoms): 3,370 s on 16 vCPUs (AMD EPYC).", "search for the lowest product with the learned potential PET-MAD and D3(BJ), 2 runs (103 to 109 atoms): 393 to 452 s each on 16 vCPUs (AMD EPYC).", "first guesses at the step's saddles with the learned potential PET-MAD and D3(BJ) (103 atoms): 328 s on 16 vCPUs (Intel Xeon).", "relaxations with a learned potential, and not DFT (100 atoms): 32 s on one shared H100.", "checks of the proposed structures with the learned potential PET-MAD and D3(BJ) (103 atoms): 70 s on 8 vCPUs (AMD EPYC).", "rev-vdW-DF2 single point, with a search for lower electronic states, 2 runs (100 to 101 atoms): 48 to 53 s each on 16 vCPUs (AMD EPYC, Intel Xeon).", "RPBE single point, with a search for lower electronic states, 2 runs (100 to 101 atoms): 25 to 36 s each on 16 vCPUs (AMD EPYC, Intel Xeon).", "HSE06-D3(BJ) single point, with a search for lower electronic states, 2 runs (100 to 101 atoms): 16 to 22 s each on one H100.", "ωB97M-V single point, with a search for lower electronic states (100 atoms): 35 s on one H100.", "rev-vdW-DF2 single point of a molecule in the DFT code, with a search for lower electronic states, 4 runs (2 to 6 atoms): 9 to 26 s each on 8 vCPUs (AMD EPYC).", "RPBE single point of a molecule in the DFT code, with a search for lower electronic states, 4 runs (2 to 6 atoms): 6 to 11 s each on 8 vCPUs (AMD EPYC).", "HSE06-D3(BJ) single point of a molecule in the DFT code, with a search for lower electronic states, 4 runs (2 to 6 atoms): 12 to 25 s each on 8 vCPUs (AMD EPYC).", "ωB97M-V single point of a molecule in the DFT code, with a search for lower electronic states, 4 runs (2 to 6 atoms): 30 to 74 s each on 8 vCPUs (AMD EPYC).", "ωB97M-V single point, with a search for lower electronic states (101 atoms): 24 s on one H200.", "rev-vdW-DF2 single points on 6 structures in the DFT code, with a search for lower electronic states (109 atoms): 340 s on 16 vCPUs (AMD EPYC).", "RPBE single points on 6 structures in the DFT code, with a search for lower electronic states (109 atoms): 268 s on 16 vCPUs (Intel Xeon).", "HSE06-D3(BJ) single points on 6 structures in the DFT code, with a search for lower electronic states (109 atoms): 83 s on one H200.", "ωB97M-V single points on 6 structures in the DFT code, with a search for lower electronic states (109 atoms): 191 s on one H100.", "r²SCAN+rVV10 force constants by finite differences in the DFT code, 7 runs (100 to 109 atoms): 264 to 1,150 s each on 16 vCPUs (AMD EPYC, Intel Xeon).", "r²SCAN+rVV10 force constants by finite differences in the DFT code, 4 runs (2 to 6 atoms): 25 to 81 s each on 8 vCPUs (AMD EPYC).", "search for adsorbed complexes with the learned potential PET-MAD and D3(BJ), 2 runs (109 atoms): 1,016 to 1,056 s each on 16 vCPUs (AMD EPYC).", "single points of a molecule or a capped cluster in HSE06-D3(BJ), ωB97M-V, r²SCAN+rVV10, in a triple-zeta basis, in the DFT code, 12 runs (2 to 17 atoms): 3 to 17 s each on 8 vCPUs (AMD EPYC, AMD EPYC 9755, Intel Xeon).", "CCSD(T) of a molecule or a capped cluster in a triple-zeta basis, with MP2 in a quadruple-zeta one, in the DFT code, 7 runs (2 to 9 atoms): 4 to 61 s each on 8 vCPUs (AMD EPYC, AMD EPYC 9755).", "CCSD(T) of a molecule or a capped cluster in a triple-zeta basis, with MP2 in a quadruple-zeta one, in the DFT code, 5 runs (17 atoms): 49 to 72 s each on 16 vCPUs (AMD EPYC)."]}